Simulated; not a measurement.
{"formula": "CeU3Pu2N6", "space_group": "C2/m", "property": "band gap", "method": {"name": "HSE06, without phonons or spin–orbit coupling", "program": "dft", "known_error": "In our tests HSE06 left no gap in two magnets that are measured to have one of about 1 eV or more."}, "notes": ["The calculation keeps the crystal's symmetry, so it could miss a gap that needs orbitals or charges to order, or atoms to pair.", "The remaining notes are on the crystal's structure and ground state.", "r²SCAN leaves the 4f electron of trivalent Ce at the Fermi level, which can make an insulator a metal. A partly filled 4f shell has several states in r²SCAN, and a calculation can end in one that is up to 0.1 eV per atom above the lowest.", "A partly filled 5f shell has several states in r²SCAN, and a calculation can end in one that is up to 0.1 eV per atom above the lowest, with another gap and another ranking of the magnetic orders. In our tests, r²SCAN's volumes for metals with moments on uranium, plutonium or americium ran from 6% too small to 15% too large. In our tests against measurement, r²SCAN bound U₂N₃ too strongly, by 0.12 to 0.15 eV per atom, though it had UN's formation energy right.", "The ground state's moments on uranium and plutonium are the spins alone, without the orbital moments that spin–orbit coupling brings. The real moments on uranium and plutonium, and their order, may be quite different, and in many such metals they vanish.", "r²SCAN can give a metal moments that are too large, or that the real one lacks, and can choose the wrong order."], "caution": "Some of these results are doubtful; see the notes after them.", "values": {"band_gap_eV": 0.0}, "structure": {"cell": {"a": 6.044, "b": 10.423, "c": 6.12, "beta": 109.14}, "sites": [["Ce", "2a", 0, 0, 0], ["U", "2d", 0, 0.5, 0.5], ["U", "4h", 0, 0.1663, 0.5], ["Pu", "4g", 0, 0.3316, 0], ["N", "4i", 0.2493, 0, 0.7275], ["N", "8j", 0.239, 0.3321, 0.7274]], "relaxed_in": "r²SCAN", "starting_structure": "a calculated one from the Alexandria database"}, "ground_state": {"method": "r²SCAN", "program": "dft", "energy_above_hull_meV_per_atom": 11, "band_gap_eV": 0.0, "band_gap_with_spin_orbit_eV": 0.0, "magnetic_order": "ferrimagnetic"}, "notes_on_the_results": {"notes": ["Neither spin has a gap at the Fermi level in HSE06.", "HSE06's state is the lower of two that were found with the d or f orbitals filled differently, by 12 meV per atom.", "The remaining notes are on the crystal's structure and ground state.", "In its magnetic order, a distortion shifts atoms by up to 0.02 Å, which is averaged out in the structure that is given.", "DFT can miss strong correlation in the 5f bands of uranium and plutonium, so the real states at the Fermi level may be quite different.", "Spin–orbit coupling takes the ground state's density of states at the Fermi level from 0.61 to 0.81 per eV per atom. So large a change may come from a sharp peak, and is then unreliable."]}, "run_times": {"this_property": ["HSE06 single point with band energies, 2 runs (24 atoms, 54 k-points, bands at 14 k-points, spin-polarised): 1.9 to 3.5 h each on 32 vCPUs (Intel Xeon).", "PBEsol+U single point, 3 runs (24 atoms, 9 k-points, spin-polarised): 60 s to 15 min each on 4 vCPUs (Intel Xeon), summing to 17 min.", "PBEsol+U search for the lowest filling of the orbitals (24 atoms, 9 k-points, spin-polarised, light settings): 7.3 min on 16 vCPUs (Intel Xeon).", "HSE06 single point with band energies, with its SCF unconverged, 4 runs (24 atoms, 54 k-points, bands at 14 k-points, spin-polarised): 8.0 to 18 min each on 32 vCPUs (Intel Xeon), summing to 51 min.", "Together these used 202 vCPU-hours."]}}